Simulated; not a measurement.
{"series": "A free film of polar orthorhombic (Pca2₁) HfO2 with (001) faces, 4 layers of cations thick, at its crystal's own lattice", "what_changes": "what cancels the polarisation's bound charge", "about": "These values are gathered from the members' own records, and the series may have further members that aren't given here. A pair of members is compared in the methods that have both. The methods disagree on it if two put it in opposite orders, each by more than any stated margin, and it's otherwise too close to tell if one is within that margin. Signs are counted likewise. A percentage is null where the mean size is within the margin. Agreement between methods doesn't show that they're right.", "quantities": [{"quantity": "the film's gap, in eV", "methods_and_checks": [{"for": ["nothing"], "about": "Single points, in VASP unless another code is named, on r²SCAN+rVV10 structures that the learned potential PET-MAD searched, at 0 K with static nuclei. One-shot HSE06 is HSE06's energy and levels on r²SCAN+rVV10's orbitals, without self-consistency. The crystals' ionisation energies in HSE06, one-shot or self-consistent, against 9 from photoemission on oxides and GaN: 7% off on average (our mark is 10%), and 3 are too large in size; the changes between them are 71% off (mark 50%), and 24 of 27 go the right way. This missed our marks. A search with twice the effort, from another seed, found a lower form, by over 0.02 J/m², in 0 of 40 bare films that keep their phase. The largest gain was 0.00 J/m², or 0% of their mean surface energy. The records give the forms so found, but a film with no such start may have missed as much. One-shot gaps are wider than self-consistent ones by 10% in TiO2, 32% in CeO2, and within 5% of them in our other compounds that had both."}, {"for": ["1 × (F⁻ added on the polarisation's positive face and O replaced by F on its negative one)"], "about": "Single points, in VASP unless another code is named, on r²SCAN+rVV10 structures that the learned potential PET-MAD searched, at 0 K with static nuclei. One-shot HSE06 is HSE06's energy and levels on r²SCAN+rVV10's orbitals, without self-consistency. The crystals' ionisation energies in HSE06, one-shot or self-consistent, against 9 from photoemission on oxides and GaN: 7% off on average (our mark is 10%), and 3 are too large in size; the changes between them are 71% off (mark 50%), and 24 of 27 go the right way. This missed our marks. A search with twice the effort, from another seed, found a lower form, by over 0.02 J/m², in 3 of 34 films with an ending or moved ions that keep their phase. The largest gain was 0.09 J/m², or 8% of their mean surface energy. The records give the forms so found, but a film with no such start may have missed as much. One-shot gaps are wider than self-consistent ones by 10% in TiO2, 32% in CeO2, and within 5% of them in our other compounds that had both."}, {"for": ["1 × (OH⁻ added on the polarisation's positive face and H⁺ added on its negative one)"], "about": "Single points, in VASP unless another code is named, on r²SCAN+rVV10 structures that the learned potential PET-MAD searched, at 0 K with static nuclei. One-shot HSE06 is HSE06's energy and levels on r²SCAN+rVV10's orbitals, without self-consistency. The crystals' ionisation energies in HSE06, one-shot or self-consistent, against 9 from photoemission on oxides and GaN: 7% off on average (our mark is 10%), and 3 are too large in size; the changes between them are 71% off (mark 50%), and 24 of 27 go the right way. This missed our marks. A search with twice the effort, from another seed, found a lower form, by over 0.02 J/m², in 3 of 34 films with an ending or moved ions that keep their phase. The largest gain was 0.09 J/m², or 8% of their mean surface energy. The records give the forms so found, but a film with no such start may have missed as much. With hydrogen on the faces, the levels depend on which of several nearly tied arrangements is lowest. In 33 of our first 94 watered films with several forms, those within 0.1 eV of each other differed by over 0.5 eV in the vacuum's step, and by up to 1.9 eV, or 30% of an ionisation energy. One-shot gaps are wider than self-consistent ones by 10% in TiO2, 32% in CeO2, and within 5% of them in our other compounds that had both."}], "members": [{"member": "nothing", "note": "It has left its phase, as it was cut, and its middle fits the non-polar orthorhombic (Pbcn) crystal.", "r²SCAN+rVV10": 4.5, "one-shot HSE06": 5.76, "HSE06": 5.63}, {"member": "1 × (F⁻ added on the polarisation's positive face and O replaced by F on its negative one)", "r²SCAN+rVV10": 3.93, "one-shot HSE06": 5.11, "HSE06": 5.02}, {"member": "1 × (OH⁻ added on the polarisation's positive face and H⁺ added on its negative one)", "r²SCAN+rVV10": 3.88, "one-shot HSE06": 5.09, "HSE06": 4.99}], "agreement": {"margin": 0.05, "all methods": {"on_each_member's_sign": {"agree": 3, "disagree": 0}, "on_each_pair's_order": {"agree": 2, "disagree": 0, "too_close_to_tell": 1}}, "one-shot HSE06 against r²SCAN+rVV10": {"on_each_member's_sign": {"agree": 3, "disagree": 0}, "on_each_pair's_order": {"agree": 2, "disagree": 0, "too_close_to_tell": 1}, "mean_difference": 1.22, "mean_absolute_difference_as_percent_of_the_mean_size": 29.7, "mean_absolute_difference_in_changes_between_members_as_percent_of_their_mean_size": 12.9}, "HSE06 against r²SCAN+rVV10": {"on_each_member's_sign": {"agree": 3, "disagree": 0}, "on_each_pair's_order": {"agree": 2, "disagree": 0, "too_close_to_tell": 1}, "mean_difference": 1.11, "mean_absolute_difference_as_percent_of_the_mean_size": 27.1, "mean_absolute_difference_in_changes_between_members_as_percent_of_their_mean_size": 6.5}}}, {"quantity": "the crystal's ionisation energy through the film's faces, as their mean, in eV", "methods_and_checks": [{"for": ["nothing"], "about": "Single points, in VASP unless another code is named, on r²SCAN+rVV10 structures that the learned potential PET-MAD searched, at 0 K with static nuclei. One-shot HSE06 is HSE06's energy and levels on r²SCAN+rVV10's orbitals, without self-consistency. The crystals' ionisation energies in HSE06, one-shot or self-consistent, against 9 from photoemission on oxides and GaN: 7% off on average (our mark is 10%), and 3 are too large in size; the changes between them are 71% off (mark 50%), and 24 of 27 go the right way. This missed our marks. A search with twice the effort, from another seed, found a lower form, by over 0.02 J/m², in 0 of 40 bare films that keep their phase. The largest gain was 0.00 J/m², or 0% of their mean surface energy. The records give the forms so found, but a film with no such start may have missed as much. One-shot gaps are wider than self-consistent ones by 10% in TiO2, 32% in CeO2, and within 5% of them in our other compounds that had both."}, {"for": ["1 × (F⁻ added on the polarisation's positive face and O replaced by F on its negative one)"], "about": "Single points, in VASP unless another code is named, on r²SCAN+rVV10 structures that the learned potential PET-MAD searched, at 0 K with static nuclei. One-shot HSE06 is HSE06's energy and levels on r²SCAN+rVV10's orbitals, without self-consistency. The crystals' ionisation energies in HSE06, one-shot or self-consistent, against 9 from photoemission on oxides and GaN: 7% off on average (our mark is 10%), and 3 are too large in size; the changes between them are 71% off (mark 50%), and 24 of 27 go the right way. This missed our marks. A search with twice the effort, from another seed, found a lower form, by over 0.02 J/m², in 3 of 34 films with an ending or moved ions that keep their phase. The largest gain was 0.09 J/m², or 8% of their mean surface energy. The records give the forms so found, but a film with no such start may have missed as much. One-shot gaps are wider than self-consistent ones by 10% in TiO2, 32% in CeO2, and within 5% of them in our other compounds that had both."}, {"for": ["1 × (OH⁻ added on the polarisation's positive face and H⁺ added on its negative one)"], "about": "Single points, in VASP unless another code is named, on r²SCAN+rVV10 structures that the learned potential PET-MAD searched, at 0 K with static nuclei. One-shot HSE06 is HSE06's energy and levels on r²SCAN+rVV10's orbitals, without self-consistency. The crystals' ionisation energies in HSE06, one-shot or self-consistent, against 9 from photoemission on oxides and GaN: 7% off on average (our mark is 10%), and 3 are too large in size; the changes between them are 71% off (mark 50%), and 24 of 27 go the right way. This missed our marks. A search with twice the effort, from another seed, found a lower form, by over 0.02 J/m², in 3 of 34 films with an ending or moved ions that keep their phase. The largest gain was 0.09 J/m², or 8% of their mean surface energy. The records give the forms so found, but a film with no such start may have missed as much. With hydrogen on the faces, the levels depend on which of several nearly tied arrangements is lowest. In 33 of our first 94 watered films with several forms, those within 0.1 eV of each other differed by over 0.5 eV in the vacuum's step, and by up to 1.9 eV, or 30% of an ionisation energy. One-shot gaps are wider than self-consistent ones by 10% in TiO2, 32% in CeO2, and within 5% of them in our other compounds that had both."}], "members": [{"member": "nothing", "note": "It has left its phase, as it was cut, and its middle fits the non-polar orthorhombic (Pbcn) crystal."}, {"member": "1 × (F⁻ added on the polarisation's positive face and O replaced by F on its negative one)", "r²SCAN+rVV10": 7.47, "one-shot HSE06": 8.23, "HSE06": 8.22}, {"member": "1 × (OH⁻ added on the polarisation's positive face and H⁺ added on its negative one)", "r²SCAN+rVV10": 7.02, "one-shot HSE06": 7.77, "HSE06": 7.74}], "agreement": {"margin": 0.05, "all methods": {"on_each_member's_sign": {"agree": 2, "disagree": 0}, "on_each_pair's_order": {"agree": 1, "disagree": 0}}, "one-shot HSE06 against r²SCAN+rVV10": {"on_each_member's_sign": {"agree": 2, "disagree": 0}, "on_each_pair's_order": {"agree": 1, "disagree": 0}, "mean_difference": 0.755, "mean_absolute_difference_as_percent_of_the_mean_size": 10.4, "mean_absolute_difference_in_changes_between_members_as_percent_of_their_mean_size": 2.2}, "HSE06 against r²SCAN+rVV10": {"on_each_member's_sign": {"agree": 2, "disagree": 0}, "on_each_pair's_order": {"agree": 1, "disagree": 0}, "mean_difference": 0.735, "mean_absolute_difference_as_percent_of_the_mean_size": 10.1, "mean_absolute_difference_in_changes_between_members_as_percent_of_their_mean_size": 6.7}}}, {"quantity": "the mean surface stress, in N/m", "methods_and_checks": [{"for": ["nothing"], "about": "Single points, in VASP unless another code is named, on r²SCAN+rVV10 structures that the learned potential PET-MAD searched, at 0 K with static nuclei. One-shot HSE06 is HSE06's energy and levels on r²SCAN+rVV10's orbitals, without self-consistency. It hasn't been checked against measurements. A search with twice the effort, from another seed, found a lower form, by over 0.02 J/m², in 0 of 40 bare films that keep their phase. The largest gain was 0.00 J/m², or 0% of their mean surface energy. The records give the forms so found, but a film with no such start may have missed as much."}, {"for": ["1 × (F⁻ added on the polarisation's positive face and O replaced by F on its negative one)", "1 × (OH⁻ added on the polarisation's positive face and H⁺ added on its negative one)"], "about": "Single points, in VASP unless another code is named, on r²SCAN+rVV10 structures that the learned potential PET-MAD searched, at 0 K with static nuclei. One-shot HSE06 is HSE06's energy and levels on r²SCAN+rVV10's orbitals, without self-consistency. It hasn't been checked against measurements. A search with twice the effort, from another seed, found a lower form, by over 0.02 J/m², in 3 of 34 films with an ending or moved ions that keep their phase. The largest gain was 0.09 J/m², or 8% of their mean surface energy. The records give the forms so found, but a film with no such start may have missed as much."}], "members": [{"member": "nothing", "note": "It has left its phase, as it was cut, and its middle fits the non-polar orthorhombic (Pbcn) crystal."}, {"member": "1 × (F⁻ added on the polarisation's positive face and O replaced by F on its negative one)", "r²SCAN+rVV10": 0.49}, {"member": "1 × (OH⁻ added on the polarisation's positive face and H⁺ added on its negative one)", "r²SCAN+rVV10": 0.61}]}, {"quantity": "the vacuum's level beside the polarisation's negative face, over that beside its positive one, in eV", "methods_and_checks": [{"for": ["nothing"], "about": "Single points, in VASP unless another code is named, on r²SCAN+rVV10 structures that the learned potential PET-MAD searched, at 0 K with static nuclei. One-shot HSE06 is HSE06's energy and levels on r²SCAN+rVV10's orbitals, without self-consistency. It hasn't been checked against measurements. A search with twice the effort, from another seed, found a lower form, by over 0.02 J/m², in 0 of 40 bare films that keep their phase. The largest gain was 0.00 J/m², or 0% of their mean surface energy. The records give the forms so found, but a film with no such start may have missed as much."}, {"for": ["1 × (F⁻ added on the polarisation's positive face and O replaced by F on its negative one)"], "about": "Single points, in VASP unless another code is named, on r²SCAN+rVV10 structures that the learned potential PET-MAD searched, at 0 K with static nuclei. One-shot HSE06 is HSE06's energy and levels on r²SCAN+rVV10's orbitals, without self-consistency. It hasn't been checked against measurements. A search with twice the effort, from another seed, found a lower form, by over 0.02 J/m², in 3 of 34 films with an ending or moved ions that keep their phase. The largest gain was 0.09 J/m², or 8% of their mean surface energy. The records give the forms so found, but a film with no such start may have missed as much."}, {"for": ["1 × (OH⁻ added on the polarisation's positive face and H⁺ added on its negative one)"], "about": "Single points, in VASP unless another code is named, on r²SCAN+rVV10 structures that the learned potential PET-MAD searched, at 0 K with static nuclei. One-shot HSE06 is HSE06's energy and levels on r²SCAN+rVV10's orbitals, without self-consistency. It hasn't been checked against measurements. A search with twice the effort, from another seed, found a lower form, by over 0.02 J/m², in 3 of 34 films with an ending or moved ions that keep their phase. The largest gain was 0.09 J/m², or 8% of their mean surface energy. The records give the forms so found, but a film with no such start may have missed as much. With hydrogen on the faces, the levels depend on which of several nearly tied arrangements is lowest. In 33 of our first 94 watered films with several forms, those within 0.1 eV of each other differed by over 0.5 eV in the vacuum's step, and by up to 1.9 eV, or 30% of an ionisation energy."}], "members": [{"member": "nothing", "note": "It has left its phase, as it was cut, and its middle fits the non-polar orthorhombic (Pbcn) crystal.", "r²SCAN+rVV10": 0.0, "r²SCAN": 0.0, "PBEsol": 0.0, "LDA": 0.0}, {"member": "1 × (F⁻ added on the polarisation's positive face and O replaced by F on its negative one)", "r²SCAN+rVV10": 1.09, "r²SCAN": 1.09, "PBEsol": 1.02, "LDA": 1.02}, {"member": "1 × (OH⁻ added on the polarisation's positive face and H⁺ added on its negative one)", "r²SCAN+rVV10": 0.03, "r²SCAN": 0.03, "PBEsol": -0.01, "LDA": -0.02}], "agreement": {"margin": 0.05, "all methods": {"on_each_member's_sign": {"agree": 1, "disagree": 0, "too_close_to_tell": 2}, "on_each_pair's_order": {"agree": 2, "disagree": 0, "too_close_to_tell": 1}}, "r²SCAN against r²SCAN+rVV10": {"on_each_member's_sign": {"agree": 1, "disagree": 0, "too_close_to_tell": 2}, "on_each_pair's_order": {"agree": 2, "disagree": 0, "too_close_to_tell": 1}, "mean_difference": 0.0, "mean_absolute_difference_as_percent_of_the_mean_size": 0.0, "mean_absolute_difference_in_changes_between_members_as_percent_of_their_mean_size": 0.0}, "PBEsol against r²SCAN+rVV10": {"on_each_member's_sign": {"agree": 1, "disagree": 0, "too_close_to_tell": 2}, "on_each_pair's_order": {"agree": 2, "disagree": 0, "too_close_to_tell": 1}, "mean_difference": -0.0367, "mean_absolute_difference_as_percent_of_the_mean_size": 9.8, "mean_absolute_difference_in_changes_between_members_as_percent_of_their_mean_size": 6.4}, "LDA against r²SCAN+rVV10": {"on_each_member's_sign": {"agree": 1, "disagree": 0, "too_close_to_tell": 2}, "on_each_pair's_order": {"agree": 2, "disagree": 0, "too_close_to_tell": 1}, "mean_difference": -0.04, "mean_absolute_difference_as_percent_of_the_mean_size": 10.7, "mean_absolute_difference_in_changes_between_members_as_percent_of_their_mean_size": 6.4}}}, {"quantity": "the polar shift in the film's middle, as a percentage of the crystal's", "methods_and_checks": [{"for": ["nothing"], "about": "Single points, in VASP unless another code is named, on r²SCAN+rVV10 structures that the learned potential PET-MAD searched, at 0 K with static nuclei. One-shot HSE06 is HSE06's energy and levels on r²SCAN+rVV10's orbitals, without self-consistency. It hasn't been checked against measurements. A search with twice the effort, from another seed, found a lower form, by over 0.02 J/m², in 0 of 40 bare films that keep their phase. The largest gain was 0.00 J/m², or 0% of their mean surface energy. The records give the forms so found, but a film with no such start may have missed as much."}, {"for": ["1 × (F⁻ added on the polarisation's positive face and O replaced by F on its negative one)"], "about": "Single points, in VASP unless another code is named, on r²SCAN+rVV10 structures that the learned potential PET-MAD searched, at 0 K with static nuclei. One-shot HSE06 is HSE06's energy and levels on r²SCAN+rVV10's orbitals, without self-consistency. It hasn't been checked against measurements. A search with twice the effort, from another seed, found a lower form, by over 0.02 J/m², in 3 of 34 films with an ending or moved ions that keep their phase. The largest gain was 0.09 J/m², or 8% of their mean surface energy. The records give the forms so found, but a film with no such start may have missed as much."}, {"for": ["1 × (OH⁻ added on the polarisation's positive face and H⁺ added on its negative one)"], "about": "Single points, in VASP unless another code is named, on r²SCAN+rVV10 structures that the learned potential PET-MAD searched, at 0 K with static nuclei. One-shot HSE06 is HSE06's energy and levels on r²SCAN+rVV10's orbitals, without self-consistency. It hasn't been checked against measurements. A search with twice the effort, from another seed, found a lower form, by over 0.02 J/m², in 3 of 34 films with an ending or moved ions that keep their phase. The largest gain was 0.09 J/m², or 8% of their mean surface energy. The records give the forms so found, but a film with no such start may have missed as much. With hydrogen on the faces, the levels depend on which of several nearly tied arrangements is lowest. In 33 of our first 94 watered films with several forms, those within 0.1 eV of each other differed by over 0.5 eV in the vacuum's step, and by up to 1.9 eV, or 30% of an ionisation energy."}], "members": [{"member": "nothing", "note": "It has left its phase, as it was cut, and its middle fits the non-polar orthorhombic (Pbcn) crystal."}, {"member": "1 × (F⁻ added on the polarisation's positive face and O replaced by F on its negative one)", "r²SCAN+rVV10": 115.0}, {"member": "1 × (OH⁻ added on the polarisation's positive face and H⁺ added on its negative one)", "r²SCAN+rVV10": 113.0}]}]}